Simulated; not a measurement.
{"formula": "CsPaN2", "space_group": "R-3m", "property": "spin–orbit splittings at the band edges", "method": {"name": "r²SCAN with spin–orbit coupling", "program": "dft", "known_error": "In our tests on 11 semiconductors with no atom heavier than tellurium, r²SCAN's split-off energies were typically 5% under the measured ones (in Carrier and Wei, arXiv:cond-mat/0403409), while its gaps are usually too narrow, and its spin splittings have had only one test against measurement (Sakano et al., arXiv:1205.3005)."}, "notes": ["The bands, and so the gap, were made self-consistent with spin–orbit coupling, with no atom moved.", "The crystal has an inversion, which with time reversal keeps every level twofold, so no band's spins are split.", "Coordinates of k are in the reciprocal axes of the conventional cell.", "The remaining notes are on the crystal's structure and ground state.", "Few compounds of Pa have been made, so a missing competing phase is likelier than usual.", "The gap in r²SCAN is typically 20 to 30% too narrow, by our tests.", "With spin–orbit coupling a gap in r²SCAN is usually too narrow, so it needn't be nearer the real one than the gap without."], "structure": {"cell": {"a": 3.626, "c": 21.227}, "sites": [["Cs", "3a", 0, 0, 0], ["Pa", "3b", 0, 0, 0.5], ["N", "6c", 0, 0, 0.2145]], "relaxed_in": "r²SCAN", "starting_structure": "a calculated one from the Alexandria database"}, "values": {"r²SCAN_gap_without_the_coupling_eV": 1.61, "r²SCAN_gap_with_the_coupling_eV": 1.27, "valence_top_at": "zone-boundary point k = (0, 0.5, 1)", "conduction_bottom_at": "zone-boundary point k = (0, 0.5, 1)", "valence_spin_splitting_meV": 0, "valence_spin_splitting_coefficient_α_eV_Å": 0, "conduction_spin_splitting_meV": 0, "conduction_spin_splitting_coefficient_α_eV_Å": 0}, "ground_state": {"method": "r²SCAN", "program": "dft", "energy_above_hull_meV_per_atom": 0, "magnetic_order": "none"}, "notes_on_the_results": {"notes": ["Without the coupling, neither edge is a threefold level that lies clear of the other bands, so no split-off energy is given."]}, "run_times": {"this_property": ["r²SCAN+SOC single point with band energies (4 atoms, 196 k-points, with a search for the band edges over many further k-points): 11 s on 16 vCPUs (Intel Xeon)."]}}